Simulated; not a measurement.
{"formula": "C6H16ClN", "space_group": "P31c", "property": "spin–orbit splittings at the band edges", "method": {"name": "r²SCAN with spin–orbit coupling", "program": "dft", "known_error": "In our tests on 11 semiconductors with no atom heavier than tellurium, r²SCAN's split-off energies were typically 5% under the measured ones (in Carrier and Wei, arXiv:cond-mat/0403409), while its gaps are usually too narrow, and its spin splittings have had only one test against measurement (Sakano et al., arXiv:1205.3005)."}, "notes": ["The bands, and so the gap, were made self-consistent with spin–orbit coupling, with no atom moved.", "Coordinates of k are in the reciprocal axes of the conventional cell.", "The remaining notes are on the crystal's structure and ground state.", "In a crystal of molecules, the gap in r²SCAN+rVV10 was typically 35 to 45% narrower than by G₀W₀ in our tests."], "values": {"r²SCAN_gap_without_the_coupling_eV": 6.27, "r²SCAN_gap_with_the_coupling_eV": 6.26, "valence_top_at": "near k = (0.33, 0.25, 0.5)", "conduction_bottom_at": "near k = (0.08, 0, 0)", "valence_spin_splitting_meV": 2, "conduction_spin_splitting_meV": 0, "conduction_spin_splitting_coefficient_α_eV_Å": "under 0.05"}, "structure": {"cell": {"a": 8.152, "c": 6.898}, "sites": [["C", "6c", 0.1387, 0.3154, 0], ["C", "6c", 0.178, 0.7017, 0.1111], ["H", "2b", "1/3", "2/3", 0.8928], ["H", "6c", 0.0011, 0.3034, 0.0272], ["H", "6c", 0.0441, 0.5705, 0.0896], ["H", "6c", 0.0526, 0.8689, 0.0456], ["H", "6c", 0.1655, 0.8335, 0.8443], ["H", "6c", 0.1988, 0.7294, 0.2667], ["N", "2b", "1/3", "2/3", 0.0455], ["Cl", "2b", "1/3", "2/3", 0.5988]], "relaxed_in": "r²SCAN+rVV10", "starting_structure": "a measured one from the Crystallography Open Database"}, "ground_state": {"method": "r²SCAN+rVV10", "program": "dft", "energy_above_hull_meV_per_atom": 76, "magnetic_order": "none"}, "notes_on_the_results": {"notes": ["Without the coupling, neither edge is a threefold level that lies clear of the other bands, so no split-off energy is given.", "Spins at the valence edge: the band's two branches lie 1.8 meV apart. The edge lies 0.196 Å⁻¹ from L, where time reversal makes them meet, and 2.1 meV higher than the band there. That is more than the splitting, so the edge has been moved by something else, and no linear coefficient describes it.", "Spins at the conduction edge: the band's two branches lie within 1 meV of each other. Near Γ they have no splitting that is linear in k, or one with a coefficient under 0.05 eV Å."]}, "run_times": {"this_property": ["r²SCAN single point (48 atoms, 36 k-points): 14 s on 4 vCPUs (Intel Xeon).", "r²SCAN single point (48 atoms, 150 k-points): 8 s on 16 vCPUs (AMD EPYC).", "r²SCAN single point with band energies, 2 runs (48 atoms, 36 k-points): 11 s (bands at 45 k-points) and 12 s (bands at 38 k-points) on 16 vCPUs (AMD EPYC).", "r²SCAN+SOC single point with band energies (48 atoms, 36 k-points, with a search for the band edges over many further k-points): 39 s on 16 vCPUs (AMD EPYC).", "Together these used 20 vCPU-minutes."]}}